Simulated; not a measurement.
{"formula": "Sr2LaInTe4", "space_group": "P2/m", "property": "band gap", "method": {"name": "HSE06, without phonons or spin–orbit coupling, but for the values that name the coupling", "program": "dft", "known_error": "In our tests on 27 semiconductors to which it gave under 1 eV, HSE06 missed the measured gap by 0.2 eV on average."}, "notes": ["HSE06's band edges were sought on its k-mesh, at points where the ground state's bands lie at or near their edges, and where its own levels pointed to a narrower gap. So a place that symmetry doesn't fix is usually taken from those bands, and is only rough.", "The change that spin–orbit coupling makes to the gap is from HSE06 made self-consistent with it.", "Coordinates of k are in the reciprocal axes of the conventional cell."], "structure": {"cell": {"a": 7.955, "b": 4.69, "c": 8.268, "beta": 108.88}, "sites": [["Sr", "1a", 0, 0, 0], ["Sr", "1f", 0, 0.5, 0.5], ["La", "1e", 0.5, 0.5, 0], ["In", "1g", 0.5, 0, 0.5], ["Te", "2m", 0.2581, 0, 0.758], ["Te", "2n", 0.2532, 0.5, 0.24]], "relaxed_in": "r²SCAN+rVV10", "starting_structure": "a calculated one from the Alexandria database"}, "values": {"band_gap_eV": 0.39, "gap_type": "indirect", "valence_top_at": "zone-boundary point k = (0, 0, 0.5)", "conduction_bottom_at": "Γ", "least_direct_gap_eV": 0.99, "least_direct_gap_at": "near k = (0.29, 0, −0.48)", "band_gap_with_spin_orbit_eV": 0.35, "least_direct_gap_with_spin_orbit_eV": 0.96}, "ground_state": {"method": "r²SCAN+rVV10", "program": "dft", "energy_above_hull_meV_per_atom": 94, "band_gap_eV": 0.15, "band_gap_with_spin_orbit_eV": 0.13, "magnetic_order": "none"}, "run_times": {"this_property": ["HSE06 single point with band energies, 4 runs (8 atoms): from 10 s (18 k-points, bands at 2 k-points) to 25 s (54 k-points, bands at 11 k-points) on 16 vCPUs (AMD EPYC), summing to 80 s.", "HSE06+SOC single point with band energies (8 atoms, 18 k-points, bands at 2 k-points): 62 s on 16 vCPUs (AMD EPYC).", "Together these used 38 vCPU-minutes."]}}